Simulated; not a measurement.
{"formula": "ScPSe2S2", "space_group": "P-1", "property": "Seebeck coefficient against doping and temperature", "of": {"carriers": "holes"}, "method": {"name": "Boltzmann equation at a constant relaxation time, on HSE06's bands with spin–orbit coupling, as our own script fitted them to its levels and r²SCAN's", "program": "The DFT code and BoltzTraP2 26.3.1", "known_error": "In our only tests with gaps over 1 eV in r²SCAN, on three oxides and TiCoSb, whose gaps reach 2.2 eV, it fell short of all 14 measured coefficients, typically by a third."}, "notes": ["BoltzTraP2 interpolated the bands from 263 k-points that symmetry leaves distinct, and misses further points near the edges by about 1 meV.", "Each mass is that of one parabolic band with as many holes and the same conductivity or Seebeck coefficient.", "The values without an axis are for grains of all orientations side by side. In so low a symmetry the axes are the conductivity's principal ones, which are found anew at each doping and temperature.", "While one sign of carrier conducts, the coefficient depends on how the relaxation time changes with energy, and not on its length. The second set of values has scattering in proportion to the density of states, which in doped crystals missed measurements by more, nearly always falling short, and sometimes had the wrong sign.", "The highest power factor is sought among the dopings of 10¹⁷ to 10²¹ per cm³ that give the coefficient the carriers' own sign, and leave the Fermi level within 0.5 eV of the gap.", "Doping only moves the Fermi level in the static crystal's bands, which is crude at 10²¹ per cm³. Phonon drag and polarons are left out, and whether the crystal can be so doped or so heated isn't calculated.", "The remaining notes are on the crystal's structure and ground state.", "The gap in r²SCAN+rVV10 is typically 20 to 30% too narrow, by our tests."], "structure": {"cell": {"a": 6.437, "b": 6.606, "c": 6.938, "alpha": 84.02, "beta": 88.75, "gamma": 78.58}, "sites": [["Sc", "2i", 0.2077, 0.1918, 0.0655], ["P", "2i", 0.3136, 0.7714, 0.8152], ["Se", "2i", 0.0689, 0.0559, 0.7385], ["Se", "2i", 0.4102, 0.2715, 0.3719], ["S", "2i", 0.1261, 0.5531, 0.8098], ["S", "2i", 0.4148, 0.7874, 0.0916]], "relaxed_in": "r²SCAN+rVV10", "starting_structure": "a calculated one from the Open Quantum Materials Database"}, "values": {"net_doping_per_cm3": [1e+18, 1e+19, 1e+20, 1e+21], "seebeck_coefficient_microvolt_per_K": {"300 K": [631, 433, 239, 80], "600 K": [715, 517, 320, 134], "900 K": [760, 562, 364, 172]}, "seebeck_coefficient_with_scattering_by_density_of_states_microvolt_per_K": {"300 K": [579, 381, 186, 15], "600 K": [661, 463, 266, 86], "900 K": [716, 518, 320, 135]}, "seebeck_coefficient_by_axis_microvolt_per_K": {"best conducting": {"300 K": [630, 432, 238, 82], "600 K": [715, 517, 320, 134], "900 K": [754, 556, 358, 163]}, "second": {"300 K": [635, 437, 243, 73], "600 K": [712, 514, 316, 125], "900 K": [759, 561, 363, 173]}, "third": {"300 K": [634, 436, 237, 81], "600 K": [725, 527, 331, 159], "900 K": [795, 597, 400, 218]}}, "conductivity_over_relaxation_time_1e18_per_ohm_m_s": {"300 K": [0.014, 0.14, 1.4, 10], "600 K": [0.0097, 0.097, 0.94, 7.5], "900 K": [0.0071, 0.071, 0.7, 6.0]}, "conductivity_over_relaxation_time_by_axis_1e18_per_ohm_m_s": {"best conducting": {"300 K": [0.029, 0.29, 2.9, 21], "600 K": [0.02, 0.2, 2.0, 16], "900 K": [0.015, 0.15, 1.4, 12]}, "second": {"300 K": [0.0086, 0.086, 0.85, 6.6], "600 K": [0.0059, 0.059, 0.58, 4.5], "900 K": [0.0043, 0.043, 0.42, 3.6]}, "third": {"300 K": [0.0042, 0.042, 0.41, 2.8], "600 K": [0.0029, 0.029, 0.29, 2.3], "900 K": [0.0024, 0.024, 0.24, 2.2]}}, "fermi_level_below_the_valence_band_top_eV": {"300 K": [-0.13, -0.07, 0.0, 0.09], "600 K": [-0.32, -0.2, -0.08, 0.06], "900 K": [-0.54, -0.36, -0.18, 0.02]}, "conductivity_mass_in_electron_masses": {"300 K": [2.0, 2.0, 2.0, 2.8], "600 K": [2.9, 2.9, 3.0, 3.7], "900 K": [3.9, 4.0, 4.0, 4.7]}, "seebeck_mass_in_electron_masses": {"300 K": [2.9, 2.9, 2.9, 2.8], "600 K": [2.8, 2.8, 2.8, 2.6], "900 K": [2.6, 2.6, 2.6, 2.5]}, "highest_power_factor_over_relaxation_time_1e10_W_per_m_K2_s": {"300 K": 9.3, "600 K": 15, "900 K": 18}, "doping_at_that_power_factor_per_cm3": {"300 K": 3e+20, "600 K": 5e+20, "900 K": 8e+20}, "seebeck_coefficient_at_that_power_factor_microvolt_per_K": {"300 K": 159, "600 K": 181, "900 K": 187}, "gap_of_these_bands_eV": 2.22}, "ground_state": {"method": "r²SCAN+rVV10", "program": "dft", "energy_above_hull_meV_per_atom": 5, "magnetic_order": "none"}, "notes_on_the_results": {"notes": ["The bands are r²SCAN's, corrected by a fit to HSE06's own levels at 40 k-points. Near the edges the fit misses a point that is left out of it by about 3 meV, on average.", "The bands have a gap of 2.22 eV, against a gap of 1.62 eV in r²SCAN with spin–orbit coupling.", "Within 0.3 eV of their top, the valence bands have maxima at the zone-boundary point k = (0.5, 0, 0) (one valley), at the zone-boundary point k = (0, 0, 0.5) (one valley, 0.12 eV lower), at the zone-boundary point k = (0.5, 0, 0) (one valley, 0.26 eV lower) and at a point near k = (0.17, 0.52, −0.08) (2 valleys, 0.30 eV lower). Here k is in the reciprocal axes of the conventional cell. Valleys with a barrier of under 15 meV between them count as one."]}, "run_times": {"this_property": ["r²SCAN single point (12 atoms, 36 k-points): 7 s on 4 vCPUs (AMD EPYC).", "r²SCAN single point (12 atoms, 144 k-points): 8 s on 16 vCPUs (AMD EPYC).", "r²SCAN single point with band energies (12 atoms, 36 k-points, bands at 146 k-points): 8 s on 16 vCPUs (AMD EPYC).", "r²SCAN single point with band energies (12 atoms, 36 k-points, bands at 29 k-points): 14 s on 4 vCPUs (AMD EPYC).", "r²SCAN+SOC single point with band energies, 6 runs (12 atoms, 36 k-points): from 13 s (bands at 10 k-points) to 63 s (bands at 79 k-points) on 16 vCPUs (Intel Xeon), summing to 3.6 min.", "Gaussian-process model of a hybrid's correction to the bands, 3 runs: 1 s each on 4 vCPUs (AMD EPYC), summing to 3 s.", "HSE06+SOC single point with band energies, 2 runs (12 atoms, 16 k-points, light settings): 65 s (bands at 12 k-points) and 3.1 min (bands at 18 k-points) on 16 vCPUs (Intel Xeon).", "BoltzTraP2, band interpolation and Boltzmann transport (12 atoms, 10 bands, 263 irreducible k-points): 3 s on 4 vCPUs (AMD EPYC).", "BoltzTraP2, band interpolation and search for valleys (12 atoms, 10 bands, 263 irreducible k-points): 2 s on 4 vCPUs (AMD EPYC).", "Together these used 2.2 vCPU-hours."]}}